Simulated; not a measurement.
{"formula": "Sc2MgAu4Al", "space_group": "R-3m", "property": "Bader charges", "method": {"name": "r²SCAN, with Bader's analysis of the density", "program": "our DFT code", "known_error": "In our tests on over 100 crystals, our DFT code's and VASP's mean charges of an element differed by 0.01 e in the median, and by about 0.3 e at most, in perchlorates, where our DFT code's match a calculation with all the electrons."}, "notes": ["Sites are numbered by element in the order of the structure's list, and are given only where an element's atoms differ by 0.05 e or more.", "A Bader charge is not an oxidation state: in a salt it's usually smaller, and in an alloy it also counts how the atoms share the space.", "Our own script averages the atoms' charges, and gives any maximum of the density on a bond between two like atoms of a non-metal or metalloid to those atoms.", "Electrons between the atoms, as in an electride, count as an atom's unless the density has a maximum there.", "The values leave out spin–orbit coupling."], "structure": {"cell": {"a": 4.668, "c": 22.854}, "sites": [["Sc", "6c", 0, 0, 0.2497], ["Mg", "3a", 0, 0, 0], ["Au", "6c", 0, 0, 0.1254], ["Au", "6c", 0, 0, 0.3782], ["Al", "3b", 0, 0, 0.5]], "relaxed_in": "r²SCAN", "starting_structure": "a calculated one from the Alexandria database"}, "values": {"mean_charges_e": {"Sc": 1.66, "Mg": 1.6, "Au": -1.57, "Al": 1.38}, "charges_of_unlike_sites_e": {"Au1": -1.53, "Au2": -1.61}, "mean_basin_volumes_Å3": {"Sc": 10.5, "Mg": 5.9, "Au": 26.8, "Al": 10.0}}, "ground_state": {"method": "r²SCAN", "program": "our DFT code", "energy_above_hull_meV_per_atom": 31, "magnetic_order": "none"}, "run_times": {"this_property": ["Our DFT code, r²SCAN single point with Bader charges (8 atoms, 784 k-points): 21 s on 4 vCPUs (AMD EPYC)."]}}